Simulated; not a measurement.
{"formula": "Mg3Rh3Sn", "space_group": "R-3m", "property": "optical response and colour of a metal", "method": {"name": "r²SCAN", "program": "dft", "known_error": "In our tests on 21 metals, its reflectance near 633 nm missed the measured one by 4 percentage points in the median, but by 19 to 28 in copper, TiN and AuAl₂, and in an earlier test by 38 in VN."}, "notes": ["The spectrum is that of independent particles, without local fields or spin–orbit coupling. The free electrons' damping isn't calculated, but taken as 0.1 eV. The transitions between bands are smeared by 0.1 eV, and their lifetimes, which would smooth peaks and dips, are left out.", "A reflectance is a flat surface's at normal incidence, and the colour is that of its mirror reflection in daylight. They and ε are means over polarisations. The film is free-standing and has that mean ε, and the sunlight is AM1.5G. The sphere is far smaller than the wavelength, and a value for a range is a mean over photon energy. The dip is the lowest clear local minimum from 390 to 750 nm, and its place is only rough.", "The lowest plasmon is taken as the first energy at which ε₁ rises through zero with an ε₂ under 2, or under 5 if that zero is sharp. The strongest peak of energy loss can lie far higher. Over 8 eV ε₁ often grazes zero, so the plasmon can be many eV wide, and another zero could have counted. Its energy hasn't been tested against measurement."], "structure": {"cell": {"a": 8.756, "c": 5.388}, "sites": [["Mg", "9d", 0.5, 0, 0.5], ["Rh", "9e", 0.5, 0, 0], ["Sn", "3b", 0, 0, 0.5]], "relaxed_in": "r²SCAN", "starting_structure": "a calculated one from the Alexandria database"}, "values": {"unscreened_plasma_energy_of_free_electrons_eV": 3.59, "least_unscreened_plasma_energy_over_polarisations_eV": 3.29, "polarisation_of_plasmon_and_onset": "across c", "lowest_plasmon_eV": 15.74, "interband_onset_eV": null, "reflectance_percent": {"450 nm": 57, "550 nm": 63, "633 nm": 59, "650 nm": 58}, "permittivity_at_633_nm": {"ε1": -2.7, "ε2": 26}, "dip_in_reflectance": {"wavelength_nm": 740, "reflectance_percent": 56}, "interband_ε2": {"0.5 eV": 20, "0.75 eV": 17, "1 eV": 30, "1.25 eV": 39, "1.5 eV": 28, "2 eV": 25, "3 eV": 7.6, "5 eV": 6.7}, "plasmonic_quality_−ε1/ε2_at_633_nm": 0.11, "colour_CIELAB": {"L*": 83, "a*": -4, "b*": 4, "C*": 6}, "sunlight_absorbed_by_an_opaque_piece_percent": 42, "daylight_through_a_10_nm_film_percent": 21, "width_of_hyperbolic_range_eV": 0.0, "absorption_of_a_small_sphere_in_water_um2_per_um3": {"400 to 700 nm": 20, "700 to 1350 nm": 4.3}, "mean_interband_ε2_from_800_to_2500_nm": 27}, "ground_state": {"method": "r²SCAN", "program": "dft", "energy_above_hull_meV_per_atom": 7, "magnetic_order": "none"}, "notes_on_the_results": {"notes": ["The free electrons' plasma energy is 3.59 eV (3.7 across c and 3.3 along c). The plasmon is given for light polarised across c, where the crystal conducts best. That polarisation's ε₁ first rises through zero at 0.63 eV, but with an ε₂ of 23 that is too damped to count as a plasmon. The lowest zero that is sharp, or has little loss, is the plasmon at 15.74 eV.", "Up to 8 eV, the mean ε₂ of the transitions between bands has local peaks of 40 at 1.2 eV and 7.4 at 4.8 eV. For light polarised across c, the ε₂ of the transitions between bands is already over 1 at 0.3 eV, the lowest energy that is looked at, so no onset is given. A clear window, in which it stays under 1 just above the plasmon, is looked for only where the plasmon lies under 5 eV.", "At 633 nm, by axis, ε is −5.6 + 29i across c and 3.0 + 20i along c. Depending on the polarisation, it reflects 63% across c and 51% along c, a contrast of 12 points.", "The absorption of a small sphere of it in water has no strong, clear peak between 0.5 and 5 eV, but rises to 68 μm² per μm³ by 5 eV. The sphere's plasmon needs ε₁ near −3.5 and a small ε₂.", "From 3.88 eV to 4.59 eV, ε₁ is negative for one polarisation and positive for another, and that is the widest of several such stretches. But to count as hyperbolic it has to be larger in size than ε₂ in both, and no such range is 0.05 eV wide. Within that stretch it comes nearest at 4.08 eV, where ε is 0.96 + 5.5i across c and −1.0 + 6.0i along c."]}, "run_times": {"this_property": ["r²SCAN single point with independent-particle optics (7 atoms, 8×8×8 k-mesh, 51 empty bands): 7.8 min on 4 vCPUs (AMD EPYC)."]}}